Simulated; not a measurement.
{"film": "amorphous InGaZnO₄", "defect": "one added H", "method": "Plane-wave PAW DFT in VASP 6.6.1, with the potentials In_d, Ga_d_GW, Zn, O and H, at 450 eV, in a periodic amorphous cell of about 72 metal atoms, made self-consistent at the one k-point (¼, ¼, ¼). Each run begins with a rough one in PBEsol, which in a charged cell gives a BRMIX warning, as it starts from neutral atoms. Every run is a single point at a structure that r²SCAN relaxed in our DFT code, in a cell that a learned potential had quenched. A defect's structure is a minimum from a search about one site. It needn't be the lowest there, nor its charge the stable one. The cell has one defect for about 100 O, and a uniform background cancels any charge. Its O are matched to the perfect film's by the least movement, which also names any vacant site, and a distance from the defect is from the nearest of that site and its H. r²SCAN and LAK are meta-GGAs, and HSE06 is a screened hybrid. A shift is a core electron's binding energy, as XPS sees it, less its element's mean in the perfect cell. An initial-state shift has no hole, and is that of the depth of r²SCAN's 1s level, for the metals too. A shift with the hole comes from the cost in total energy of taking an electron from one atom's O 1s, In 3d, Ga 2p or Zn 2p shell and out of the cell, while the valence electrons relax, without spin, and the atoms and the other core electrons are held. That cost less the 1s level's depth is set against its mean over eight O, or two atoms of that metal, drawn at random from the perfect cell, and the difference is added to the initial-state shift. A defect's cell is aligned with the perfect one on the levels of the half of the atoms that lie furthest from the defect. The atoms described are any hydroxyl's O, the nearest metal to any H on metal and, where electrons are trapped, the nearby metal or pair of metals whose spheres gain most s electrons in r²SCAN. Beside an H, those must also match the metals that hold the electrons in our DFT code. If that leaves no O or no metal, the most changed one is added, which is that within 4 Å whose 1s level the defect moves most, up or down. In, Ga and Zn count as bonded to O within 2.65, 2.35 and 2.5 Å, and to H within 2.45, 2.2 and 2.25, and H to O within 1.3.", "film's_making": "The film is modelled by 8 cubic, periodic and stoichiometric cells of 168 atoms, with no surface and no hydrogen of their own. A learned potential cooled each from a melt, at 10 K/ps from 1,900 to 700 K, at no pressure. r²SCAN relaxed the cells to zero pressure, though a cube keeps a shear stress of about 1 GPa, and aged them: it put a vacancy (neutral, and +2) or a proton at each O, or a hydride beside each metal atom, relaxed, undid that and relaxed again, and kept any form that was over 0.04 eV lower with no O–O or metal–metal bond. A wider search can still find lower ones. A sputtered or ALD film isn't made so, and its structure may differ.", "known_errors": "An initial-state shift can have the wrong sign beside a defect: in our first 450 or so defects, r²SCAN's hole added 0.4 to 1.0 eV at a hydroxyl, and took 0.3 to 1.0 eV from a metal with trapped electrons, 0.2 ± 0.1 from a hydride's metal and 0.1 ± 0.2 from an O beside a vacancy. Beside a charged defect that was alone, with no free carriers, the shifts would be roughly 0.2 eV higher for each positive charge and lower for each negative one, which can be 100% of them, and that isn't added. The few drawn atoms leave the zero of the shifts with a hole unsure by about 0.04 eV, or 8% of a shift of 0.5 eV. In five defects' cells, a cutoff of 600 eV or four k-points moved r²SCAN's shifts by at most 0.01 eV, or 2% of their mean size. Between gases, such shifts were within about 5% of those of PySCF with all electrons, though each metal had only two or three gases. No larger cell was tried, and no second code has repeated a film.", "lab_check": "Against hydroxyls' measured O 1s shifts in eight crystalline hydroxides and oxyhydroxides, r²SCAN's were 14% (0.16 eV) off on average, mostly too small, which passes our bar of 25%. LAK's and HSE06's were 12% off. In amorphous InGaZnO₄, ZnGa₂O₄ and ZnAl₂O₄, seven separations of O 1s from a metal's line, less the same in that metal's own oxide, were 92% (0.23 eV) off in r²SCAN, which misses that bar, though the sources themselves scatter by 0.1 to 0.3 eV. The shifts of metal–metal bonds in GaSe and InSe had the right sign and were 33% too small, but are too few for a test. No shift at a vacancy or a hydride was checked.", "series": "XPS shifts: added H atoms in amorphous InGaZnO₄", "cell": {"name": "cell 8, site 121", "atoms_with_no_defect": "In24 Ga24 Zn24 O96", "side_Å": 12.92, "film's_density_g/cm³": 5.84}, "charge": "−1", "hydrogen_is": "H on metal", "atoms_within_4_Å_of_the_defect_or_described_below,_by_their_numbers_in_this_cell,_xyz_in_Å": "H 168: 0.00 0.00 0.00; In 16: 1.07 1.36 0.44; Zn 70: -1.38 -1.37 0.40; O 94: 1.55 -1.07 2.02; O 73: -1.65 -0.54 2.18; O 76: 1.90 0.96 -1.82; O 121: -0.12 -2.81 0.23; Ga 33: -1.71 1.32 1.89; O 124: -2.29 1.76 0.15; O 83: 0.04 1.88 2.25; O 99: -1.03 1.32 -2.50; Ga 27: 1.55 -2.49 0.78; O 75: -2.17 -1.77 -1.37; O 119: 0.36 3.05 -0.58; Ga 24: -1.40 2.63 -1.24; O 140: 2.50 -2.09 -0.76; Zn 66: 0.03 -0.99 3.26; Ga 44: 3.12 -0.41 -1.53; In 13: 0.68 0.34 -3.51; In 1: -2.42 -0.22 -2.79; O 115: 2.79 2.02 1.45; O 118: 3.88 -0.08 0.20; Zn 63: -0.84 -3.48 -1.54; O 97: -0.64 -1.21 -3.66", "about_this_form": ["This form came from a search for H on metal, which usually isn't the lowest at this charge: in r²SCAN a hydroxyl beside a metal–metal bond is often lower.", "The film doesn't go back once this defect is undone, so its changes include a lasting rearrangement."], "atoms": [{"line": "O 1s of atom 76", "is": "the most changed O within 4 Å", "neighbours_(and_how_many_O_each_metal_has)": "Ga at 1.85 Å (5 O), In at 2.18 Å (6 O), In at 2.27 Å (6 O), In at 2.45 Å (4 O)", "from_the_defect_Å": 2.81, "in_the_perfect_film": "Ga at 1.82 Å (5 O), In at 2.12 Å (5 O), In at 2.19 Å (5 O)", "moved_from_there_Å": 0.7, "initial-state_shift_in_r²SCAN_eV": 0.2, "of_which_the_change_from_the_perfect_film_eV": 0.28, "shift_with_the_hole_eV": {"r²SCAN": -0.05, "LAK": -0.03, "HSE06": -0.03}}, {"line": "In 3d of atom 16", "is": "the nearest metal to an H on metal", "neighbours": "O at 2.09, 2.10, 2.14 and 2.45 Å; H at 1.79 Å; nearest metal Ga at 3.14 Å", "from_the_defect_Å": 1.79, "in_the_perfect_film": "O at 2.11, 2.12, 2.12, 2.12 and 2.28 Å; nearest metal Ga at 2.95 Å", "moved_from_there_Å": 0.12, "initial-state_shift_in_r²SCAN_eV": 0.04, "of_which_the_change_from_the_perfect_film_eV": 0.11, "shift_with_the_hole_eV": {"r²SCAN": -0.14, "LAK": -0.16, "HSE06": -0.13}}], "other_atoms_within_4_Å": {"columns": "the atom (and its neighbours), its distance from the defect in Å, its initial-state shift in r²SCAN, and the change in that from the perfect film, in eV", "rows": ["Zn 70 (4 O and 1 H, was 4 O) 1.99 -0.23 0.06", "O 94 (InGaZn) 2.77 0.04 -0.18", "O 73 (GaZn3) 2.79 0.29 -0.06", "O 121 (GaZn2) 2.82 -0.86 -0.17", "Ga 33 (4 O) 2.88 -0.24 0.04", "O 124 (Ga3, was InGa2) 2.89 -0.29 -0.13", "O 83 (InGaZn) 2.93 -0.56 0.01", "O 99 (In2Ga) 3.01 -0.48 0.02", "Ga 27 (4 O) 3.03 -0.38 -0.06", "O 75 (In2Zn2) 3.12 -0.53 -0.01", "O 119 (InGa2) 3.12 -0.17 -0.08", "Ga 24 (4 O) 3.23 0.00 -0.21", "O 140 (Ga3) 3.35 0.26 -0.04", "Zn 66 (4 O) 3.41 -0.19 -0.07", "Ga 44 (5 O) 3.50 0.36 0.16", "In 13 (6 O, was 5 O) 3.59 0.28 0.26", "In 1 (6 O) 3.70 -0.27 -0.06", "O 115 (In3Zn) 3.74 0.01 0.14", "O 118 (In2Ga2) 3.88 0.06 0.09", "Zn 63 (5 O) 3.90 -0.70 -0.09", "O 97 (In2Ga) 3.91 -0.42 0.10"]}, "initial-state_shifts_in_r²SCAN_of_the_cell's_96_O": {"mean_change_from_the_perfect_film_of_the_13_within_4_Å_eV": 0.0, "greatest_eV": {"here": 0.98, "at_the_same_sites_in_the_perfect_film": 0.99}, "number_over_+0.8_eV": {"here": 1, "at_the_same_sites_in_the_perfect_film": 1}}, "rough_addition_to_the_shifts_beside_the_defect_if_it_were_alone,_with_no_background_or_free_carriers,_as_a_point_charge_in_the_film's_calculated_static_permittivity_eV": -0.2, "mean_seconds_for_one_hole_on_16_vCPUs,_with_the_last_two_starting_from_r²SCAN's_orbitals": {"the start in PBEsol": 182, "r²SCAN": 313, "LAK": 350, "HSE06": 2438}, "run_times": ["r²SCAN ground state, with core levels and field gradients, in VASP, 2 runs (168 to 169 atoms): 492 to 663 s each on 16 vCPUs (AMD EPYC).", "single points with a core hole in r²SCAN, then LAK, then HSE06, in VASP, 2 runs (169 atoms): 3,269 to 3,300 s each on 16 vCPUs (AMD EPYC).", "LAK ground state, with core levels and field gradients, in VASP (169 atoms): 1,549 s on 16 vCPUs (AMD EPYC).", "HSE06 ground state, with core levels and field gradients, in VASP (169 atoms): 2,580 s on 16 vCPUs (AMD EPYC)."]}